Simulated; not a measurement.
{"formula": "Nb2AuGa3", "space_group": "P6_3/mmc", "property": "electric field gradients and quadrupole couplings", "method": {"name": "r²SCAN", "program": "dft", "known_error": "These runs use's own PAW data, which differ from the ground state's."}, "notes": ["The gradients are for atoms at rest. Vzz is the tensor's principal value of largest size. A coupling is the size of eQVzz/h, for the isotope's tabulated quadrupole moment Q (Stone, IAEA, INDC(NDS)-0833, 2021).", "Spin–orbit coupling is left out, which can move the gradients at and beside Au. In our tests it moved some heavy elements' by next to nothing, and Bi's in Bi₂Se₃ by over half."], "caution": "Some of these results are doubtful; see the notes after them.", "values": {"sites": {"Nb": {"Vzz_1e21_V_per_m2": -5.28, "asymmetry": 0.0, "isotope": "93Nb", "quadrupole_coupling_size_MHz": 40.9, "highest_NQR_line_MHz": 6.81}, "Au": {"Vzz_1e21_V_per_m2": 6.37, "asymmetry": 0.0, "Vzz_axis": "along c", "isotope": "197Au", "quadrupole_coupling_size_MHz": 84.3, "highest_NQR_line_MHz": 42.2}, "Ga": {"Vzz_1e21_V_per_m2": 2.97, "asymmetry": 0.57, "isotope": "69Ga", "quadrupole_coupling_size_MHz": 12.3, "highest_NQR_line_MHz": 6.46}}}, "structure": {"cell": {"a": 5.189, "c": 8.18}, "sites": [["Nb", "4f", "1/3", "2/3", 0.0749], ["Au", "2a", 0, 0, 0], ["Ga", "6h", 0.8251, 0.6502, 0.25]], "relaxed_in": "r²SCAN", "starting_structure": "a calculated one from the Alexandria database"}, "ground_state": {"method": "r²SCAN", "program": "dft", "energy_above_hull_meV_per_atom": 25, "magnetic_order": "none"}, "notes_on_the_results": {"notes": ["By Löwdin's projections in the DFT code, Au's d orbitals hold 9.50 electrons, and dxy + dx²−y² − (dxz + dyz)/2 − dz² is +0.02, with z along the axis of Vzz. These counts move charge from anions to cations, so they compare only between sites with like neighbours, and to about 0.03 electron. A positive imbalance makes Vzz more positive, but uneven p orbitals, which aren't counted, often outweigh it.", "The gradient at Au is less sure than the known error says. Those of linear gold(I) were 11 to 38% too small, and those of square-planar gold(III) up to 1.9 mm/s off, most of all where the measured one is near zero.", "At Nb and Ga, a coarser mesh of k-points may change the gradient by up to a quarter, or by 0.04 × 10²¹ V/m² where it is small."]}, "run_times": {"this_property": ["r²SCAN single point with electric field gradients (12 atoms, 1,152 k-points): 32 s on 4 vCPUs (Intel Xeon).", "r²SCAN single point with electric field gradients on a coarser k-mesh as a check (12 atoms, 600 k-points): 32 s on 4 vCPUs (Intel Xeon).", "r²SCAN single point (12 atoms, 600 k-points): 32 s on 4 vCPUs (Intel Xeon).", "Together these used 6.4 vCPU-minutes."]}}